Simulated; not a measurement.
{"formula": "Pu7PBr12", "space_group": "R-3", "property": "electric field gradients and quadrupole couplings", "method": {"name": "r²SCAN+U (U = 1 eV on Pu)", "program": "dft", "known_error": "In our tests on 74 crystals, none a known magnet or with a U, 83 quadrupole couplings lay typically 10% from the measured ones, but small ones can be far off, and in four salts with nearly degenerate d orbitals Fe's Mössbauer splittings were mostly 1.6 to 3 times too large."}, "notes": ["The gradients are for atoms at rest. Vzz is the tensor's principal value of largest size. A coupling is the size of eQVzz/h, for the isotope's tabulated quadrupole moment Q (Stone, IAEA, INDC(NDS)-0833, 2021). A site's number counts its element's sites in the structure's order.", "Spin–orbit coupling is left out, which can move the gradients at and beside Pu. In our tests it moved some heavy elements' by next to nothing, and Bi's in Bi₂Se₃ by over half.", "The remaining notes are on the crystal's structure and ground state.", "The ground state's moments on plutonium are the spins alone, without the orbital moments that spin–orbit coupling brings. The real moments on plutonium, and their order, may be quite different, and in many such metals they vanish.", "r²SCAN+U can choose the wrong magnetic order, or give one to a crystal that really has none."], "caution": "Some of these results are doubtful; see the notes after them.", "structure": {"cell": {"a": 15.052, "c": 10.664}, "sites": [["Pu", "3a", 0, 0, 0], ["Pu", "18f", 0.0469, 0.1733, 0.3477], ["P", "3b", 0, 0, 0.5], ["Br", "18f", 0.0207, 0.5873, 0.1621], ["Br", "18f", 0.0477, 0.1768, 0.8282]], "relaxed_in": "r²SCAN+U (U = 1 eV on Pu)", "starting_structure": "a calculated one from the Alexandria database"}, "values": {"sites": {"Pu1": {"Vzz_1e21_V_per_m2": null}, "Pu2": {"Vzz_1e21_V_per_m2": null}, "P": {"Vzz_1e21_V_per_m2": -0.09, "asymmetry": 0.5}, "Br1": {"Vzz_1e21_V_per_m2": -10.2, "asymmetry": 0.78, "isotope": "79Br", "quadrupole_coupling_size_MHz": 76.0, "highest_NQR_line_MHz": 41.6}, "Br2": {"Vzz_1e21_V_per_m2": 1.48, "asymmetry": 0.14, "isotope": "79Br", "quadrupole_coupling_size_MHz": 11.1, "highest_NQR_line_MHz": 5.55}}}, "ground_state": {"method": "r²SCAN+U", "program": "dft", "energy_above_hull_meV_per_atom": 0, "magnetic_order": "ferromagnetic"}, "notes_on_the_results": {"notes": ["In 10²¹ V/m², Vzz comes out as +6.98 (asymmetry 0.43) at Pu1 and +23.5 (asymmetry 0.36) at Pu2. That isn't given as a value, since the f shell may be partly filled, and this calculation can't be relied on for which of its orbitals are filled.", "By Löwdin's projections, Br1's p orbital along the axis of Vzz holds 1.83 electrons, and the two across it 1.73 each on average; Br2's p orbital along the axis of Vzz holds 1.75 electrons, and the two across it 1.77 each on average. These counts move charge from anions to cations, so they compare only between sites with like neighbours, and to about 0.03 electron. In our tests an imbalance of under 0.2 electron followed the gradient poorly.", "At P, a coarser mesh of k-points may change the gradient by up to a quarter, or by 0.04 × 10²¹ V/m² where it is small.", "The gradients are those of the magnetic state, whose order, uneven filling of the orbitals or slight distortion can give a site a gradient or an asymmetry that the structure's symmetry forbids. Where it makes a site's atoms differ, the largest is given. Vzz runs from +1.35 to +1.48 at Br2 and from +22.7 to +23.5 at Pu2. An NQR line leaves out the hyperfine field of that order, which would split it.", "The remaining notes are on the crystal's structure and ground state.", "An order of the f orbitals strains the crystal by up to 0.2% and shifts atoms by up to 0.01 Å, which is averaged out in the structure that is given.", "The electrons with a U may settle in several states, and this is the lowest that a search found in this cell.", "The crystal comes out as a metal with its U, which suits insulators: a U favours moments, and an order of charges or orbitals that would open a gap can be missed."]}, "run_times": {"this_property": ["r²SCAN+U single point with electric field gradients (20 atoms, 294 k-points, spin-polarised): 18 min on 32 vCPUs (Intel Xeon).", "r²SCAN+U single point with electric field gradients (20 atoms, 180 k-points, spin-polarised): 8.8 min on 16 vCPUs (AMD EPYC).", "r²SCAN+U single point (20 atoms, 180 k-points, spin-polarised): 36 min on 16 vCPUs (Intel Xeon).", "Together these used 22 vCPU-hours."]}}